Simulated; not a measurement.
{"formula": "Zn4MnSe5", "space_group": "Cm", "property": "infrared spectrum", "method": {"name": "r²SCAN, from the harmonic vibrations at Γ and the Born charges, with those charges from Berry phases, and with the electronic permittivity in PBEsol+U (U = 3.9 eV on Mn)", "program": "dft", "known_error": "In our tests of r²SCAN on 200 measured infrared and Raman lines of 41 crystals, half of the frequencies were within 1.6% and nine in ten within 7%, soft ones worst, but no intensity was compared with a measurement; none of those tests was on a magnet."}, "notes": ["By symmetry, the optical modes are 18A′ + 9A″, seen in both Raman and infrared spectra.", "Only a few kinds of bond are examined in naming a mode's motion, so it may also stretch others.", "The magnetic order has less symmetry than the atoms, and the modes are averaged over its domains, so any splitting that it causes is left out.", "The lines are at their harmonic, transverse frequencies. Stability away from Γ wasn't calculated. Intensities are areas, averaged over directions and for a mole of the formula as it's written. A relative one has the largest as 100. Brackets give the direction of the field that is absorbed. Only the main shares of the kinetic energy are given.", "The remaining notes are on the crystal's structure and ground state.", "r²SCAN can choose the wrong magnetic order, or give one to a crystal that really has none."], "caution": "Some of these results are doubtful; see the notes after them.", "values": {"infrared_active_lines": 27, "strongest_line_cm-1": 200, "its_intensity_km_per_mol": 304, "total_intensity_km_per_mol": 1707, "highest_polar_longitudinal_frequency_cm-1": 249, "lines": [{"frequency_cm-1": 58, "symmetry": "A″ (∥ b)", "relative_intensity": 0, "raman_active": true, "kinetic_energy": "Se 51%, Mn 27%, Zn 22%"}, {"frequency_cm-1": 63, "symmetry": "A″ (∥ b)", "relative_intensity": 0, "raman_active": true, "kinetic_energy": "Zn 52%, Se 45%"}, {"frequency_cm-1": 64, "symmetry": "A″ (∥ b)", "relative_intensity": 0, "raman_active": true, "kinetic_energy": "Zn 56%, Se 44%"}, {"frequency_cm-1": 65, "symmetry": "A″ (∥ b)", "relative_intensity": 0, "raman_active": true, "kinetic_energy": "Zn 48%, Se 46%"}, {"frequency_cm-1": 72, "symmetry": "A′ (⊥ b)", "relative_intensity": 0, "raman_active": true, "kinetic_energy": "Zn 52%, Se 44%"}, {"frequency_cm-1": 77, "symmetry": "A′ (⊥ b)", "relative_intensity": 0, "raman_active": true, "kinetic_energy": "Se 44%, Zn 36%, Mn 19%"}, {"frequency_cm-1": 84, "symmetry": "A′ (⊥ b)", "relative_intensity": 0, "raman_active": true, "kinetic_energy": "Zn 58%, Se 40%"}, {"frequency_cm-1": 87, "symmetry": "A′ (⊥ b)", "relative_intensity": 0, "raman_active": true, "kinetic_energy": "Zn 46%, Se 40%"}, {"frequency_cm-1": 137, "symmetry": "A′ (⊥ b)", "relative_intensity": 0, "raman_active": true, "kinetic_energy": "Se 53%, Zn 46%"}, {"frequency_cm-1": 141, "symmetry": "A′ (⊥ b)", "relative_intensity": 0, "raman_active": true, "kinetic_energy": "Se 55%, Zn 33%"}, {"frequency_cm-1": 157, "symmetry": "A′ (⊥ b)", "relative_intensity": 0, "raman_active": true, "kinetic_energy": "Se 54%, Zn 35%"}, {"frequency_cm-1": 161, "symmetry": "A′ (⊥ b)", "relative_intensity": 0, "raman_active": true, "kinetic_energy": "Zn 54%, Se 43%"}, {"frequency_cm-1": 199, "symmetry": "A′ (⊥ b)", "relative_intensity": 41, "raman_active": true, "kinetic_energy": "Zn 50%, Se 49%", "motion": "stretches Zn–Se"}, {"frequency_cm-1": 200, "symmetry": "A″ (∥ b)", "relative_intensity": 87, "raman_active": true, "kinetic_energy": "Zn 50%, Se 50%", "motion": "stretches Zn–Se"}, {"frequency_cm-1": 200, "symmetry": "A′ (⊥ b)", "relative_intensity": 100, "raman_active": true, "kinetic_energy": "Zn 52%, Se 48%", "motion": "stretches Zn–Se"}, {"frequency_cm-1": 203, "symmetry": "A″ (∥ b)", "relative_intensity": 28, "raman_active": true, "kinetic_energy": "Se 54%, Zn 46%", "motion": "stretches Zn–Se"}, {"frequency_cm-1": 203, "symmetry": "A′ (⊥ b)", "relative_intensity": 67, "raman_active": true, "kinetic_energy": "Se 50%, Zn 46%", "motion": "stretches Zn–Se"}, {"frequency_cm-1": 204, "symmetry": "A′ (⊥ b)", "relative_intensity": 56, "raman_active": true, "kinetic_energy": "Se 53%, Zn 46%", "motion": "stretches Zn–Se"}, {"frequency_cm-1": 204, "symmetry": "A″ (∥ b)", "relative_intensity": 35, "raman_active": true, "kinetic_energy": "Se 55%, Zn 45%", "motion": "stretches Zn–Se"}, {"frequency_cm-1": 205, "symmetry": "A″ (∥ b)", "relative_intensity": 2, "raman_active": true, "kinetic_energy": "Se 56%, Zn 44%", "motion": "stretches Zn–Se"}, {"frequency_cm-1": 210, "symmetry": "A′ (⊥ b)", "relative_intensity": 50, "raman_active": true, "kinetic_energy": "Se 56%, Zn 36%", "motion": "stretches Zn–Se"}, {"frequency_cm-1": 211, "symmetry": "A′ (⊥ b)", "relative_intensity": 27, "raman_active": true, "kinetic_energy": "Se 48%, Zn 39%", "motion": "stretches Zn–Se"}, {"frequency_cm-1": 217, "symmetry": "A′ (⊥ b)", "relative_intensity": 8, "raman_active": true, "kinetic_energy": "Se 61%, Zn 35%", "motion": "stretches Zn–Se"}, {"frequency_cm-1": 220, "symmetry": "A′ (⊥ b)", "relative_intensity": 3, "raman_active": true, "kinetic_energy": "Se 57%, Zn 40%", "motion": "stretches Zn–Se"}, {"frequency_cm-1": 223, "symmetry": "A″ (∥ b)", "relative_intensity": 33, "raman_active": true, "kinetic_energy": "Mn 55%, Se 45%", "motion": "stretches Mn–Se"}, {"frequency_cm-1": 227, "symmetry": "A′ (⊥ b)", "relative_intensity": 8, "raman_active": true, "kinetic_energy": "Se 51%, Mn 32%, Zn 18%", "motion": "stretches Mn–Se"}, {"frequency_cm-1": 235, "symmetry": "A′ (⊥ b)", "relative_intensity": 13, "raman_active": true, "kinetic_energy": "Mn 51%, Se 43%", "motion": "stretches Mn–Se"}]}, "structure": {"cell": {"a": 13.385, "b": 4.019, "c": 9.894, "beta": 119.38}, "sites": [["Zn", "2a", 0, 0, 0], ["Zn", "2a", 0.1997, 0, 0.796], ["Zn", "2a", 0.4029, 0, 0.6061], ["Zn", "2a", 0.6043, 0, 0.4028], ["Mn", "2a", 0.8019, 0, 0.2009], ["Se", "2a", 0.0069, 0, 0.2525], ["Se", "2a", 0.1967, 0, 0.0423], ["Se", "2a", 0.4002, 0, 0.8525], ["Se", "2a", 0.6002, 0, 0.6486], ["Se", "2a", 0.8041, 0, 0.4582]], "relaxed_in": "r²SCAN", "starting_structure": "a calculated one from the Materials Project"}, "ground_state": {"method": "r²SCAN", "program": "dft", "energy_above_hull_meV_per_atom": 7, "magnetic_order": "antiferromagnetic"}, "notes_on_the_results": {"notes": ["Those differ slightly, which adds to the error of any difference between the runs, and can by itself fail a check.", "HSE06 gave no electronic permittivity. The response to a field didn't converge with the k-points of our usual mesh, and no finer one was run. So PBEsol stood in for HSE06, with a U of 3.9 eV on Mn. In our tests PBEsol+U's value was 8 to 34% above HSE06's in seven magnets, and 81% in one with a narrow gap, so it doesn't compare well with another crystal's in HSE06.", "The second strongest line, at 200 cm⁻¹, is 87% as strong as the strongest, so a small error could make them change places.", "The Born charges, as means over directions and each element's atoms, are 2.07 for Zn, 1.85 for Mn and −2.02 for Se.", "The remaining notes are on the crystal's structure and ground state.", "Without a U, the gap in r²SCAN of a compound with moments on an open d shell can be several times too narrow."]}, "run_times": {"this_property": ["r²SCAN finite-difference Γ-point phonons with their ground state (20 atoms, 36 k-points, spin-polarised): 35 min on 16 vCPUs (AMD EPYC).", "r²SCAN single point with Berry-phase polarisation, 61 runs (20 atoms, 80 k-points, spin-polarised): 48 to 84 s each on 16 vCPUs (AMD EPYC), summing to 67 min.", "HSE06 single point (20 atoms, 12 k-points, spin-polarised): 77 s on 16 vCPUs (AMD EPYC).", "HSE06 DFPT permittivity and Born charges with their ground state (20 atoms, 12 k-points, spin-polarised): 37 min on 32 vCPUs (AMD EPYC).", "PBEsol+U single point, 2 runs (20 atoms, spin-polarised): 22 s (36 k-points) and 30 s (80 k-points) on 16 vCPUs (AMD EPYC).", "PBEsol+U single point with band energies, 2 runs (20 atoms, 80 k-points, spin-polarised): 37 s (bands at 7 k-points) and 81 s (bands at 92 k-points) on 16 vCPUs (AMD EPYC).", "PBEsol+U DFPT permittivity and Born charges with their ground state (20 atoms, 12 k-points, spin-polarised): 3.2 min on 16 vCPUs (AMD EPYC).", "PBEsol+U DFPT permittivity and Born charges with their ground state (20 atoms, 60 k-points, 120-point k-mesh for the density and further k-points of its own for the field's response, spin-polarised): 7.1 min on 32 vCPUs (AMD EPYC).", "Together these used 53 vCPU-hours."]}}